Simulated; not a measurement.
{"formula": "Ti7O13", "space_group": "P-1", "property": "a calculation that gave no result", "of": {"calculation": "the phonons' Boltzmann equation", "settings": {"functional": "r2SCAN+U", "temperature": 300, "grain": 100}}, "method": {"name": "the phonons' Boltzmann equation, for the crystal as relaxed in r²SCAN+U (U = 1.4 eV on Ti)", "program": "dft"}, "notes": ["The remaining notes are on the crystal's structure and ground state.", "r²SCAN+U can choose the wrong magnetic order, or give one to a crystal that really has none.", "A U can give moments to a compound with one d electron that really has none, as it does the metal SrVO₃, and VO₂, whose ions really pair."], "caution": "Some of these results are doubtful; see the notes after them.", "structure": {"cell": {"a": 5.585, "b": 7.147, "c": 11.329, "alpha": 83.6, "beta": 89.39, "gamma": 71.47}, "sites": [["Ti", "1a", 0, 0, 0], ["Ti", "1c", 0, 0.5, 0], ["Ti", "2i", 0.2062, 0.2871, 0.5573], ["Ti", "2i", 0.2132, 0.7857, 0.5538], ["Ti", "2i", 0.2093, 0.4919, 0.2948], ["Ti", "2i", 0.215, 0.9963, 0.292], ["Ti", "2i", 0.3903, 0.2597, 0.8536], ["Ti", "2i", 0.3901, 0.7609, 0.8574], ["O", "2i", 0.0406, 0.4186, 0.8274], ["O", "2i", 0.0467, 0.5775, 0.5909], ["O", "2i", 0.1184, 0.7256, 0.9442], ["O", "2i", 0.132, 0.7357, 0.3773], ["O", "2i", 0.149, 0.8675, 0.7053], ["O", "2i", 0.2031, 0.0416, 0.4697], ["O", "2i", 0.2419, 0.9046, 0.1419], ["O", "2i", 0.291, 0.0273, 0.8944], ["O", "2i", 0.3153, 0.217, 0.2487], ["O", "2i", 0.3725, 0.3261, 0.011], ["O", "2i", 0.4372, 0.1844, 0.6858], ["O", "2i", 0.4529, 0.3464, 0.44], ["O", "2i", 0.5082, 0.4955, 0.7954]], "relaxed_in": "r²SCAN+U (U = 1.4 eV on Ti)", "starting_structure": "a measured one from the Crystallography Open Database"}, "ground_state": {"method": "r²SCAN+U", "program": "dft", "energy_above_hull_meV_per_atom": 3, "magnetic_order": "ferrimagnetic", "kind_of_order_is_decided_in_this_method": false}, "notes_on_the_results": {"notes": ["Those differ slightly, which adds to the error of any difference between the runs, and can by itself fail a check.", "The conductivity isn't settled, since in 25 of the 71 pairs of displaced supercells the electrons settled with other magnetic moments than the crystal's at rest.", "The remaining notes are on the crystal's structure and ground state.", "The magnetic order is undecided, since the lowest states are too close to rank with confidence."]}, "run_times": {"this_calculation": ["Drawing of randomly displaced supercells: 9 s on 4 vCPUs (AMD EPYC).", "r²SCAN+U single point, 139 runs (spin-polarised): from 64 s (120 atoms, 6 k-points) to 14 min (200 atoms, 6 k-points) on 16 vCPUs, summing to 10 h.", "r²SCAN+U single point, 5 runs (spin-polarised): from 10 min (120 atoms, 6 k-points) to 83 min (200 atoms, 6 k-points) on 16 vCPUs, summing to 3.9 h.", "r²SCAN+U single point, 2 runs (2×2×2 k-mesh, spin-polarised): 36 min (200 atoms) and 81 min (120 atoms) on 32 vCPUs.", "r²SCAN+U single point, with its SCF unconverged (120 atoms, 2×2×2 k-mesh, spin-polarised): 25 min on 16 vCPUs (AMD EPYC).", "Together these used 298 vCPU-hours."]}}